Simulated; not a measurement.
{"formula": "NaLi2AcBi2", "space_group": "P-3m1", "property": "phonon spectrum", "method": {"name": "harmonic phonons by finite displacements in r²SCAN+rVV10", "program": "The DFT code for the forces and phonopy 4.13 for the interpolation, with our own scripts for the force constants and sums", "known_error": "In our tests of r²SCAN on insulators without moments, the highest optical frequency at Γ, without any longitudinal shift, was typically 1.3% from the measured one (91 crystals) and the entropy at 298 K 1.2% (62), with nine in ten within about 6 and 4%, but one soft polar mode was 30% too low."}, "notes": ["The force constants are from frozen waves at 4 distinct wavevectors, on a superlattice that is at least 9 Å across.", "The LO–TO splitting is from Born charges and ε∞ found by perturbation theory with r²SCAN.", "The optical frequencies at Γ are without the shift of the longitudinal modes.", "On a superlattice under 10 Å across the displacements may be off by 5% or more, since it has few of the long waves on which they rest.", "The sums over the modes are given whether or not the crystal survives to each temperature, and leave out anharmonicity and thermal expansion.", "An instability between the calculated wavevectors could be missed, as could a weak one to a uniform strain.", "The Debye temperature is that of a Debye spectrum with the same mean frequency, and can lie far from the usual one, which rests on the sound waves.", "The dispersion's lines are in the reciprocal axes of the conventional cell, and run from Γ up to the wave that doubles the primitive cell. A point with * is interpolated, which is least sure for the lowest branches, and can make a real mode imaginary. At ζ = 0 the longitudinal modes have their shift for that direction. On a superlattice under 10 Å across, a low mode with * can be off by half or more, as one was in our test of HfVGe.", "The vibrations are calculated without spin–orbit coupling, which can shift them with such heavy atoms.", "The remaining notes are on the crystal's structure and ground state.", "Without spin–orbit coupling, the gap in r²SCAN+rVV10 of a compound of Pb, Bi or Po can be far wider than the real one, as it is in PbTe and Bi₂Te₃.", "With spin–orbit coupling a gap in r²SCAN+rVV10 is usually too narrow, so it needn't be nearer the real one than the gap without."], "values": {"has_imaginary_modes": false, "highest_frequency_cm-1": 332, "optical_frequencies_at_gamma_cm-1": [66, 66, 71, 71, 82, 88, 141, 141, 161, 223, 240, 312, 312, 319, 319], "highest_longitudinal_frequency_at_gamma_cm-1": 325, "frequencies_at_zone_boundary_cm-1": {"A": [34, 34, 52, 52, 53, 67, 76, 76, 111, 141, 141, 161, 227, 258, 312, 312, 320, 320], "L": [49, 51, 65, 71, 71, 74, 85, 87, 93, 129, 129, 139, 231, 242, 307, 320, 328, 331], "M": [53, 57, 63, 67, 69, 75, 82, 87, 98, 129, 130, 141, 226, 236, 307, 321, 323, 332]}, "dispersion_cm-1": {"(ζ, 0, 0)": {"ζ = 0": [0, 0, 0, 66, 66, 71, 82, 84, 88, 141, 158, 161, 223, 240, 313, 313, 319, 325], "ζ = 1/8*": [20, 21, 33, 64, 67, 72, 78, 87, 89, 139, 152, 158, 226, 238, 312, 316, 319, 324], "ζ = 1/4*": [38, 39, 57, 63, 71, 74, 76, 84, 95, 135, 141, 152, 230, 234, 310, 320, 322, 324], "ζ = 3/8*": [50, 52, 62, 65, 73, 75, 80, 84, 98, 131, 132, 144, 228, 235, 308, 320, 323, 329], "ζ = 1/2": [53, 57, 63, 67, 69, 75, 82, 87, 98, 129, 130, 141, 226, 236, 307, 321, 323, 332]}, "(ζ, ζ, 0)": {"ζ = 0": [0, 0, 0, 66, 66, 71, 82, 84, 88, 141, 158, 161, 223, 240, 313, 313, 319, 325], "ζ = 1/6*": [39, 49, 58, 66, 69, 76, 78, 85, 95, 134, 137, 149, 231, 232, 315, 316, 321, 326], "ζ = 1/4*": [51, 60, 60, 69, 73, 80, 82, 84, 94, 130, 131, 140, 228, 232, 317, 317, 321, 328], "ζ = 1/3*": [57, 58, 58, 77, 77, 79, 80, 87, 87, 130, 130, 136, 229, 229, 316, 321, 324, 324], "ζ = 1/2": [53, 57, 63, 67, 69, 75, 82, 87, 98, 129, 130, 141, 226, 236, 307, 321, 323, 332]}, "(0, 0, ζ)": {"ζ = 0": [0, 0, 0, 66, 66, 71, 71, 82, 111, 141, 141, 163, 223, 261, 313, 313, 319, 319], "ζ = 1/8*": [11, 11, 17, 63, 63, 72, 72, 81, 111, 141, 141, 163, 224, 261, 312, 312, 319, 319], "ζ = 1/4*": [21, 21, 32, 59, 59, 74, 74, 77, 111, 141, 141, 162, 225, 260, 312, 312, 319, 319], "ζ = 3/8*": [30, 30, 46, 54, 54, 71, 75, 75, 111, 141, 141, 162, 227, 259, 312, 312, 319, 319], "ζ = 1/2": [34, 34, 52, 52, 53, 67, 76, 76, 111, 141, 141, 161, 227, 258, 312, 312, 320, 320]}}, "density_of_states": {"bin_width_cm-1": 20, "percent_of_modes": [0, 2, 13, 20, 15, 0, 12, 5, 0, 0, 0, 10, 1, 0, 0, 11, 11]}, "mean_frequency_cm-1": 155, "mean_frequency_by_element_cm-1": {"Na": 148, "Li": 283, "Ac": 72, "Bi": 72}, "debye_temperature_of_the_mean_frequency_K": 297, "widest_gap_cm-1": 60, "branch_groups": [{"branches": 9, "range_cm-1": [0, 111], "kinetic_energy_percent": {"Bi": 65, "Ac": 32}}, {"branches": 3, "range_cm-1": [129, 163], "kinetic_energy_percent": {"Na": 88}}, {"branches": 2, "range_cm-1": [223, 261], "kinetic_energy_percent": {"Li": 93}}, {"branches": 4, "range_cm-1": [307, 332], "kinetic_energy_percent": {"Li": 96}}], "zero_point_energy_meV_per_atom": 28.8, "vibrational_free_energy_meV_per_atom": {"50 K": 28, "100 K": 22, "200 K": -3, "298 K": -38, "600 K": -188, "1000 K": -447}, "vibrational_entropy_J_per_K_mol_atoms": {"50 K": 6.7, "100 K": 16.2, "200 K": 29.7, "298 K": 38.8, "600 K": 55.6, "1000 K": 68.3}, "isochoric_heat_capacity_J_per_K_mol_atoms": {"50 K": 10.5, "100 K": 16.8, "200 K": 21.9, "298 K": 23.4, "600 K": 24.5, "1000 K": 24.8}, "isochoric_specific_heat_at_298_K_J_per_g_K": 0.206, "mean_on_site_force_constant_N_per_m": {"Na": 32, "Li": 34, "Ac": 77, "Bi": 71}, "rms_displacement_along_one_axis_at_298_K_Å": {"Na": 0.137, "Li": 0.143, "Ac": 0.095, "Bi": 0.096}, "rms_displacement_along_one_axis_at_0_K_Å": {"Na": 0.073, "Li": 0.096, "Ac": 0.034, "Bi": 0.035}, "rms_displacement_by_axis_at_298_K_Å": {"Na": {"c": 0.136, "perpendicular to c": 0.138}, "Li": {"c": 0.165, "perpendicular to c": 0.13}, "Ac": {"c": 0.093, "perpendicular to c": 0.096}, "Bi": {"c": 0.1, "perpendicular to c": 0.093}}}, "structure": {"cell": {"a": 4.863, "c": 7.909}, "sites": [["Na", "1a", 0, 0, 0], ["Li", "2d", "1/3", "2/3", 0.1479], ["Ac", "1b", 0, 0, 0.5], ["Bi", "2d", "1/3", "2/3", 0.7576]], "relaxed_in": "r²SCAN+rVV10", "starting_structure": "a calculated one from the Alexandria database"}, "ground_state": {"method": "r²SCAN+rVV10", "program": "dft", "energy_above_hull_meV_per_atom": 0, "magnetic_order": "none"}, "notes_on_the_results": {"notes": ["The zone's boundary is listed only where a wave doubles the cell. The softest mode there has 50% of its kinetic energy on Ac and 49% on Bi, and moves the atoms mostly perpendicular to c. Ac moves furthest."]}, "run_times": {"this_property": ["r²SCAN+rVV10 single point (6 atoms, 576 k-points): 17 s on 4 vCPUs (AMD EPYC).", "r²SCAN+rVV10 single point, 25 runs: from 28 s (6 atoms, 576 k-points) to 7.9 min (12 atoms, 288 k-points) on 16 vCPUs, summing to 46 min.", "r²SCAN DFPT permittivity and Born charges with their ground state (6 atoms, 196 k-points, 1,568-point non-uniform k-mesh for the field's response in a reduced basis): 4.2 min on 16 vCPUs (Intel Xeon).", "phonopy, phonon spectrum and thermal properties from given force constants (6 atoms): 2 s on 4 vCPUs (Intel Xeon).", "phonopy, phonon density of states from given force constants (6 atoms): 1 s on 4 vCPUs (Intel Xeon).", "phonopy, phonon dispersion from given force constants (6 atoms): 1 s on 4 vCPUs (Intel Xeon).", "Together these used 13 vCPU-hours."]}}